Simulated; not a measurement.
{"property": "core-level binding energies and their shifts (XPS)", "surface": "bare TiN(100)", "species": "NF3 (nitrogen trifluoride), after a reaction on the surface. It is split into N (bonded to the surface's N and Ti) and 3 × F (bonded to the surface's Ti). Within the adsorbate 3 F–N bonds opened.", "structure_from": "r²SCAN+rVV10 in our DFT code relaxed it, after a search with a learned potential. That search was for the whole adsorbate and met this product on the way, so other products may lie lower, and the barrier to it wasn't calculated. In that functional it lies at -10.68 eV from the clean slab and the free adsorbate.", "series": ["Core levels of the products of the adsorption of fluorinating gases on bare TiN(100), changing the gas", "Core levels of the products of the adsorption of the compounds MF3 on bare TiN(100), changing the central atom M", "Core levels of the products of the adsorption of NF3 on the metals, nitrides and oxides that meet in selective deposition, changing the surface"], "slab": "The slab was cut from the bulk crystal, with 4 atomic layers. The lowest 2 are held at the bulk's places. Here its cell has 52 Ti, 53 N and 3 F in all, on 1.16 nm², which makes 0.86 of the added species per nm².", "definition": "A binding energy is the energy that takes one electron out of that atom's core shell, with the other electrons relaxed and the nuclei held, as in the main line of an X-ray photoelectron spectrum (XPS). It counts from the Fermi level. For a shift from a gas, the clean face's work function is added. A shift is this line less the other, so that a positive one is a higher binding energy. Its initial-state part is the change in the depth of the shell's Kohn–Sham level without a hole, and its final-state part is the rest, which is negative where the hole is better screened. Satellites, multiplets and vibrations are left out.", "method": "Plane-wave PAW DFT in VASP 6.6.1, in r²SCAN, RPBE and PBEsol, all on that one structure, with a cutoff of 450 eV, real-space projectors, Gaussian smearing of 0.15 eV, a Γ-centred 3×3 mesh, and the Coulomb kernel cut off across the vacuum. The PAW files are Ti_sv, N_GW and F. Each energy is the difference of two self-consistent total energies, with and without the hole (ΔSCF). The hole is spherical and has no spin, and the rest of the core is frozen. The runs have no spin. The electron goes to the Fermi level. Our own classical correction, for a charge and its mirror image with the calculated dipole, takes out the repulsion of the hole's periodic images. Charges are Bader's, from critic2, and count the hole's own. They're only a rough guide to a shift, since a hole makes its atom's basin swell, and the border between two atoms of one element moves easily. So a species' gain of Bader electrons overstates what the hole draws from the slab, most of all where its atom is bonded to the surface. A bond here is a distance within about 0.4 Å of the sum of two covalent radii.", "scale": "The calculation gives only differences, so each functional is made to match one measured line of each element, which no shift depends on: F 1s at 694.31 eV in HF gas (as given by Beach, 1985); N 1s at 405.52 eV in NH3 gas (as given by Jana and Herbert, 2023); Ti 2p3/2 at 453.8 eV from the Fermi level in titanium (as given by the X-Ray Data Booklet).", "known_errors": "Our lab check was on faces of metals, clean and with atoms or small molecules. r²SCAN missed 19 measured shifts of the substrate's own top atoms by 0.07 eV on average, or 20% of their mean size (RPBE by 0.06 eV and PBEsol by 0.06 eV), and by 0.1 at most, and had the right sign in 15 of the 15 of 0.2 eV or more. It missed 34 binding energies by 0.20 eV on average, or 0.05% (RPBE by 0.26 eV and PBEsol by 0.27 eV), and by 0.7 at most. In a change of those from one species or surface to another it missed by 0.29 eV, or 23% of the changes' mean size. That met our own marks. It had no case like this one, with such a species on this sort of substrate, so these values' errors may be larger. The scale of Ti is set in a metallic crystal, and carries over to other materials less well. On such scales r²SCAN's binding energies of gases were off from measurements by -0.1 to +0.1 eV for Sn, -1.2 to -0.3 eV for Ti, -1.1 to -0.3 eV for Cr, +0.3 to +0.4 eV for Fe and +0.2 to +0.9 eV for Co (at most 0.3%), and no other element was tested. A distance between such a line and another element's has that error too, and shifts between like compounds should be surer. On the molecules by which we chose the PAW files, r²SCAN's shifts differed on average from those of all-electron PySCF, whose whole core relaxes, by 0.03 eV for F (3%; 8 molecules; 0.01 eV in the final-state part alone), 0.04 eV for N (1%; 8 molecules; 0.02 eV in the final-state part alone) and 0.09 eV for Ti (3%; 3 molecules; 0.10 eV in the final-state part alone). In tests on Al, Cu or Ru, a line moved by 0.02 eV on average and 0.07 at most with the holes twice as far apart, at the same coverage (6 holes, in PBEsol); by 0.01 eV on average and 0.02 at most with a finer k-mesh (6 holes, in PBEsol); by 0.04 eV on average and 0.14 at most with a cutoff of 600 eV and exact projectors (6 holes, in r²SCAN). At the top of a tall species the holes' distance moved one by 0.11 eV. No thicker slab of a metal was tested. No shift of a surface species from a free molecule was checked against measurements, and such a one also has the error of the face's vacuum level. The lines are for this coverage, and include the field of the species in the other cells. In three PBEsol tests outside metals, a quarter of the coverage moved a line by 0.14 to 0.37 eV, or 14 to 27% of the species' change to the vacuum level. A line also depends on its structure: bonds 0.02 Å shorter moved one molecule's Hf 4f by 0.22 eV.", "substrate": {"about": "Its own lines are of a hole in a supercell of 128 atoms of the bulk crystal, at the slab's calculated lattice. The scales' crystals have lattices of their own, so even a pure metal's line can differ a little from the one that sets its scale.", "binding_energy_eV": {"Ti 2p3/2": {"r²SCAN": 454.73, "RPBE": 454.75, "PBEsol": 454.76}, "N 1s": {"r²SCAN": 397.22, "RPBE": 397.22, "PBEsol": 397.43}}, "clean_face's_work_function_eV": {"r²SCAN": 2.71, "RPBE": 2.63, "PBEsol": 2.91}, "work_function_with_the_species_in_r²SCAN_eV": 4.54}, "lines": [{"line": "F 1s", "atom": "F1", "which_is": "F, bonded to Ti of the surface", "atoms_like_it_with_itself": 3, "bond_lengths_ang": {"surface Ti": [1.8]}, "height_over_the_clean_face's_outermost_heavy_atom_ang": 1.9, "binding_energy_eV": {"r²SCAN": 683.96, "RPBE": 683.9, "PBEsol": 683.91}, "shifts": [{"from": "free NF3's F bonded to N", "eV": {"r²SCAN": -8.13, "RPBE": -8.07, "PBEsol": -7.96}, "initial-state_part_in_r²SCAN_eV": -4.84, "final-state_part_in_r²SCAN_eV": -3.29}], "in_r²SCAN": {"bader_charge_without_and_with_the_hole_e": [-0.66, 0.01], "species'_gain_of_bader_electrons_with_the_hole": 0.4, "range_of_the_like_atoms'_initial-state_shifts_from_this_one_eV": [-0.03, 0.08], "correction_for_the_hole's_images_already_included_eV": -0.04}}, {"line": "N 1s", "atom": "N2", "which_is": "N, bonded to N and 2 Ti of the surface", "atoms_like_it_with_itself": 1, "bond_lengths_ang": {"surface N": [1.4], "surface Ti": [1.99, 1.99]}, "height_over_the_clean_face's_outermost_heavy_atom_ang": 1.1, "binding_energy_eV": {"r²SCAN": 397.01, "RPBE": 397.01, "PBEsol": 397.19}, "shifts": [{"from": "the substrate's own line", "eV": {"r²SCAN": -0.21, "RPBE": -0.2, "PBEsol": -0.24}, "initial-state_part_in_r²SCAN_eV": -0.11, "final-state_part_in_r²SCAN_eV": -0.1}, {"from": "free NF3's N bonded to 3 F", "eV": {"r²SCAN": -14.49, "RPBE": -14.24, "PBEsol": -14.03}, "initial-state_part_in_r²SCAN_eV": -9.07, "final-state_part_in_r²SCAN_eV": -5.42}], "in_r²SCAN": {"bader_charge_without_and_with_the_hole_e": [-0.73, -0.8], "species'_gain_of_bader_electrons_with_the_hole": 1.08, "correction_for_the_hole's_images_already_included_eV": 0.0}}, {"line": "Ti 2p3/2", "atom": "Ti3", "which_is": "surface Ti bonded to 5 N, and to N of the species", "atoms_like_it_with_itself": 2, "bond_lengths_ang": {"N": [2.07, 2.08, 2.15, 2.16, 2.19], "species N": [1.99]}, "height_over_the_clean_face's_outermost_heavy_atom_ang": -0.1, "binding_energy_eV": {"r²SCAN": 454.89, "RPBE": 454.87, "PBEsol": 454.85}, "shifts": [{"from": "the substrate's own line", "eV": {"r²SCAN": 0.17, "RPBE": 0.11, "PBEsol": 0.09}, "initial-state_part_in_r²SCAN_eV": 0.11, "final-state_part_in_r²SCAN_eV": 0.06}], "in_r²SCAN": {"bader_charge_without_and_with_the_hole_e": [1.87, 1.5], "range_of_the_like_atoms'_initial-state_shifts_from_this_one_eV": [0.0, 0.07], "correction_for_the_hole's_images_already_included_eV": 0.0}}, {"line": "N 1s", "atom": "N4", "which_is": "surface N bonded to 5 Ti, and to N of the species", "atoms_like_it_with_itself": 1, "bond_lengths_ang": {"Ti": [2.12, 2.15, 2.18, 2.19, 2.2], "species N": [1.4]}, "height_over_the_clean_face's_outermost_heavy_atom_ang": 0.0, "binding_energy_eV": {"r²SCAN": 398.26, "RPBE": 398.25, "PBEsol": 398.47}, "shifts": [{"from": "the substrate's own line", "eV": {"r²SCAN": 1.05, "RPBE": 1.03, "PBEsol": 1.04}, "initial-state_part_in_r²SCAN_eV": 0.99, "final-state_part_in_r²SCAN_eV": 0.06}], "in_r²SCAN": {"bader_charge_without_and_with_the_hole_e": [-1.2, -1.1], "correction_for_the_hole's_images_already_included_eV": 0.0}}, {"line": "Ti 2p3/2", "atom": "Ti5", "which_is": "surface Ti bonded to 5 N, and to F of the species", "atoms_like_it_with_itself": 3, "bond_lengths_ang": {"N": [2.06, 2.11, 2.12, 2.15, 2.29], "species F": [1.8]}, "height_over_the_clean_face's_outermost_heavy_atom_ang": 0.1, "binding_energy_eV": {"r²SCAN": 455.69, "RPBE": 455.61, "PBEsol": 455.59}, "shifts": [{"from": "the substrate's own line", "eV": {"r²SCAN": 0.97, "RPBE": 0.86, "PBEsol": 0.84}, "initial-state_part_in_r²SCAN_eV": 0.83, "final-state_part_in_r²SCAN_eV": 0.14}], "in_r²SCAN": {"bader_charge_without_and_with_the_hole_e": [2.06, 1.7], "range_of_the_like_atoms'_initial-state_shifts_from_this_one_eV": [-0.01, 0.04], "correction_for_the_hole's_images_already_included_eV": 0.0}}], "agreement_of_the_functionals": {"shifts_whose_sign_they_agree_on": 5, "shifts_whose_sign_they_disagree_on": 0, "other_shifts_within_0.1_eV_of_zero_in_one_or_more": 1, "their_mean_span": "0.15 eV, or 4% of the shifts' mean size"}, "clean_face's_top_atoms'_binding_energies_in_r²SCAN_eV": ["N bonded to 5 Ti, 0.0 Å deep: 396.83", "Ti bonded to 5 N, 0.2 Å deep: 454.80", "N bonded to 6 Ti, 2.2 Å deep: 397.44", "Ti bonded to 6 N, 2.2 Å deep: 454.55"], "structure": {"about": "In Å, with z along the outward normal. The atoms with lines are numbered, and the rest of the species and the slab's nearest atoms follow.", "cell_ang": [[10.77, 0.0, 0.0], [0.0, 10.77, 0.0], [0.0, 0.0, 19.0]], "atoms": ["F1 0.00 0.00 0.00", "N2 -0.82 -3.90 -0.89", "Ti3 -1.64 -2.48 -2.01", "N4 -1.33 -4.65 -1.96", "Ti5 0.01 -0.01 -1.80", "F -0.89 -6.73 0.01", "F 3.31 -5.84 0.01", "Ti -0.85 -6.77 -1.77", "Ti 3.31 -5.82 -1.79", "Ti 0.82 -4.16 -2.00", "N 0.46 -2.00 -2.08", "N -1.67 -2.51 -4.08", "N -2.09 -0.45 -2.00", "N -0.43 2.04 -2.02", "Ti -3.41 -5.04 -2.12", "N 2.08 0.41 -2.01", "Ti -1.24 -4.58 -4.12", "N -3.74 -2.93 -1.98", "N -0.01 -0.01 -4.09", "N -5.41 -5.41 -1.98", "N -2.94 -7.09 -2.01", "N 3.71 -7.91 -2.00", "N -0.84 -6.65 -4.06", "N 1.21 -6.24 -2.01", "N 2.87 -3.74 -1.99", "N -3.33 -5.00 -4.10", "Ti 0.39 -2.07 -4.12", "Ti -2.05 -0.44 -4.13", "Ti 2.48 -1.65 -2.13", "Ti -3.73 -2.92 -4.11", "Ti -4.17 -0.86 -2.11"]}, "run_times": ["the ground state of a slab in VASP, in PBEsol and then RPBE and then r²SCAN (108 atoms): 4,054 s on 16 vCPUs (AMD EPYC).", "a core hole of a slab in VASP, in PBEsol and then RPBE and then r²SCAN, 5 runs (108 atoms): 2,519 to 3,742 s each on 16 vCPUs (AMD EPYC)."]}